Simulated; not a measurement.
{"material": "amorphous Hf₀.₇B₀.₃O₁.₈₅ on monolayer MoS₂", "family": "amorphous insulators on monolayer channels", "design": {"channel": "MoS2", "host": "Hf", "guest": "B", "share": 0.3, "nitrogen": 0}, "what": "one periodic stack of amorphous Hf₀.₇B₀.₃O₁.₈₅ and monolayer MoS₂, with two interfaces", "formula": "Hf28Mo12B12H8O78S24", "method": "A stack is periodic, with one perfect trigonal prismatic sheet of 12 formula units between the two faces of a film of the insulator. The film was melted and quenched alone by the learned potential PET-MAD, with every mass set to 25 u, and four hydrogens on each face, which extra anions balance (two H₂O in an oxide). Restraints kept it within 21 Å, the anions apart, and each hydrogen on an anion near its face. That potential, with D3's dispersion, laid the sheet on the film and set the stack's height. Then r²SCAN+rVV10 relaxed its atoms for up to about eight steps at Γ, and r²SCAN at one other k-point lined up the sheet and the film's middle by the potentials at their atoms. The insulator's edges are medians over 6 cells of the glass alone, which PET-MAD quenched and r²SCAN relaxed. They are from PBE0 with 1/ε∞ of exact exchange, in one snapshot of PET-MAD's zero-point and 300 K vibrations. The sheet is cut from the 2H crystal, as r²SCAN+rVV10 relaxes that. Its edges are the free sheet's in HSE06, each moved as spin–orbit coupling moves r²SCAN's. The code is our DFT code, but for the crystal, the spin–orbit shifts and the glass's ε∞, which are VASP's.", "check_against_measurements": {"summary": "This method failed its check, against 20 barriers for holes by photoemission on MoS₂ and WS₂ of one or more layers. A change of insulator was 1.31 eV off (root mean square), where 0.5 was allowed and predicting no change gives 1.28. The values were 1.0 eV off, and the worst, one each of TiO₂ and ZnO, 2.5 eV. Three changes of channel on silica were 0.95 eV off, against 0.57. Six conduction edges by internal photoemission were from 0.4 eV too low to 1.4 eV too high. These figures are from before hydrogen was tethered to the anions in the melt. The channel's gap, which the barrier for electrons subtracts, is unchecked, as are the density, the permittivity and the bonds.", "properties": {}}, "caveats": ["The barriers rest on the dipoles of the film's faces, which the potential and the assumed amount of hydrogen set, and the standard errors leave that out. The potential feels no long-range field, and nothing keeps a film unpolarised. So a stack's barriers are for the film's middle, between faces whose own can differ by 2 eV. An insulator that is grown on a sheet may meet it quite differently, and its screening of the sheet's gap isn't included.", "A stack has a gap if r²SCAN gives it over 0.3 eV at its one k-point. The others are averaged in, and the mean is unsound if they are the majority.", "By our own rule, a cell is partly crystallised if its cations' strongest Bragg peak is over half a perfect crystal's. Glassy ones have 0.15 to 0.4 of it, and some lie between.", "The hybrid's gaps of these glasses can miss those of real films by about 2 eV either way. Silica's is 9.9 eV against a measured 8.9 (Afanas'ev and Stesmans, 2000).", "The quick quench leaves defects in some films, such as molecules of water, or silicon with under four anions."], "against_photoemission": "This very pair wasn't compared. In the check's HfO₂ on multilayer MoS₂, the barrier for holes is 0.19 eV above the median of 2 series of measurements (whose values span 0.2 eV). This design may miss by another amount.", "this_stack": {"electron_barrier_ev": 2.871, "hole_barrier_ev": 1.856, "r2scan_gap_at_one_k_point_ev": 2.139}, "mean_of_all_stacks": {"electron_barrier_ev": 2.389, "hole_barrier_ev": 2.337, "percent_with_a_gap": 100.0}, "partly_crystallised": false, "strongest_bragg_peak_of_the_cations": 0.17, "closest_pair_across_without_hydrogen": {"atoms": "S–O", "angstrom": 3.17}, "hydrogens_on_no_anion": 0, "oxygens_with_two_or_more_hydrogens": 1, "quench_ps": 13.8, "structure_from_learned_potential": {"lattice_angstrom": [[11.0, 0.0, 0.0], [-5.5, 9.526, 0.0], [0.0, 0.0, 26.084]], "sites_fractional": [["Mo", 0.182, 0.672, 0.056], ["S", 0.849, 0.3392, 0.9965], ["S", 0.8485, 0.339, 0.1157], ["Mo", 0.3494, 0.0062, 0.0564], ["S", 0.0154, 0.6723, 0.9966], ["S", 0.0157, 0.672, 0.1158], ["Mo", 0.1832, 0.1731, 0.0566], ["S", 0.8511, 0.8402, 0.9973], ["S", 0.8495, 0.8391, 0.1158], ["Mo", 0.3474, 0.5041, 0.0556], ["S", 0.0162, 0.1727, 0.997], ["S", 0.0157, 0.1731, 0.116], ["Mo", 0.5153, 0.8394, 0.0557], ["S", 0.1814, 0.5054, 0.9963], ["S", 0.1822, 0.5058, 0.1155], ["Mo", 0.5158, 0.3392, 0.0561], ["S", 0.1836, 0.0074, 0.9973], ["S", 0.1832, 0.0067, 0.1162], ["Mo", 0.6828, 0.6717, 0.0561], ["S", 0.3488, 0.3382, 0.9964], ["S", 0.3496, 0.3401, 0.1157], ["Mo", 0.8491, 0.006, 0.0565], ["S", 0.5155, 0.672, 0.9964], ["S", 0.5137, 0.6709, 0.1145], ["Mo", 0.6823, 0.1726, 0.056], ["S", 0.3482, 0.8394, 0.9965], ["S", 0.3488, 0.8388, 0.1155], ["Mo", 0.8486, 0.5054, 0.0562], ["S", 0.5159, 0.1724, 0.9967], ["S", 0.5163, 0.173, 0.1158], ["Mo", 0.017, 0.8394, 0.0565], ["S", 0.6828, 0.5055, 0.9965], ["S", 0.6824, 0.5059, 0.1158], ["Mo", 0.0155, 0.3394, 0.0562], ["S", 0.6829, 0.0061, 0.9963], ["S", 0.6816, 0.0061, 0.1155], ["O", 0.5822, 0.6875, 0.4769], ["O", 0.684, 0.8298, 0.2124], ["Hf", 0.8248, 0.1342, 0.6365], ["O", 0.3446, 0.7568, 0.3706], ["O", 0.6316, 0.441, 0.6234], ["B", 0.6184, 0.368, 0.3824], ["O", 0.4598, 0.8169, 0.6961], ["Hf", 0.2013, 0.2645, 0.6289], ["B", 0.6279, 0.5265, 0.3192], ["O", 0.329, 0.9957, 0.6938], ["O", 0.0487, 0.7721, 0.4265], ["Hf", 0.1166, 0.2456, 0.3658], ["O", 0.7472, 0.4708, 0.5338], ["O", 0.7867, 0.9091, 0.2918], ["Hf", 0.0629, 0.5194, 0.6533], ["O", 0.239, 0.4438, 0.3556], ["Hf", 0.423, 0.6284, 0.3438], ["O", 0.1857, 0.0783, 0.6006], ["O", 0.0069, 0.8662, 0.7136], ["O", 0.3139, 0.4501, 0.5838], ["O", 0.0408, 0.3044, 0.6442], ["O", 0.7132, 0.6829, 0.5524], ["O", 0.7586, 0.116, 0.8057], ["Hf", 0.2435, 0.9799, 0.8332], ["O", 0.1827, 0.0842, 0.7852], ["O", 0.2462, 0.1514, 0.3783], ["Hf", 0.8923, 0.4042, 0.5241], ["Hf", 0.9857, 0.6826, 0.7395], ["B", 0.3556, 0.5836, 0.5994], ["O", 0.5961, 0.0419, 0.6335], ["O", 0.2891, 0.9437, 0.359], ["O", 0.7911, 0.2641, 0.5871], ["O", 0.2822, 0.8892, 0.5914], ["O", 0.5642, 0.3704, 0.4308], ["O", 0.4381, 0.1042, 0.7813], ["B", 0.9111, 0.9218, 0.3035], ["O", 0.8095, 0.6416, 0.4482], ["O", 0.8186, 0.9924, 0.6929], ["O", 0.8128, 0.5865, 0.6903], ["O", 0.1965, 0.8216, 0.7758], ["O", 0.9495, 0.5343, 0.4611], ["O", 0.6236, 0.6464, 0.7591], ["B", 0.6075, 0.7817, 0.4364], ["O", 0.8354, 0.2314, 0.4846], ["O", 0.3906, 0.9427, 0.4338], ["Hf", 0.3375, 0.9129, 0.5142], ["O", 0.3021, 0.5506, 0.4758], ["O", 0.1153, 0.7193, 0.6722], ["Hf", 0.6433, 0.8089, 0.715], ["O", 0.9103, 0.1597, 0.3791], ["O", 0.0114, 0.2761, 0.292], ["O", 0.0063, 0.4968, 0.7292], ["Hf", 0.8654, 0.2905, 0.7582], ["O", 0.475, 0.7055, 0.5855], ["Hf", 0.1448, 0.9163, 0.6523], ["O", 0.8032, 0.9208, 0.7883], ["O", 0.416, 0.3464, 0.5139], ["O", 0.6978, 0.6049, 0.2772], ["Hf", 0.6404, 0.5338, 0.4895], ["O", 0.542, 0.2614, 0.6913], ["Hf", 0.6144, 0.2443, 0.6241], ["Hf", 0.4292, 0.8535, 0.6202], ["O", 0.5792, 0.8925, 0.7794], ["Hf", 0.5694, 0.3142, 0.8213], ["O", 0.4821, 0.3658, 0.7664], ["O", 0.0861, 0.9089, 0.5036], ["O", 0.4781, 0.1992, 0.5669], ["O", 0.7527, 0.359, 0.7968], ["O", 0.8069, 0.9759, 0.5897], ["Hf", 0.4001, 0.9124, 0.7549], ["Hf", 0.9973, 0.0446, 0.7468], ["O", 0.0325, 0.0505, 0.3175], ["O", 0.0999, 0.9106, 0.8842], ["O", 0.0055, 0.9565, 0.4225], ["O", 0.4066, 0.1632, 0.8725], ["O", 0.8633, 0.9516, 0.5012], ["O", 0.091, 0.2033, 0.5546], ["O", 0.5069, 0.9152, 0.5408], ["Hf", 0.3503, 0.186, 0.7249], ["O", 0.226, 0.7124, 0.5019], ["O", 0.3705, 0.119, 0.4883], ["O", 0.7845, 0.2457, 0.6899], ["O", 0.4951, 0.4941, 0.3287], ["Hf", 0.098, 0.9331, 0.3595], ["B", 0.7167, 0.9827, 0.7954], ["O", 0.1056, 0.2427, 0.4476], ["Hf", 0.808, 0.6106, 0.6029], ["B", 0.3405, 0.8666, 0.3871], ["O", 0.5857, 0.7346, 0.389], ["O", 0.965, 0.8225, 0.6061], ["O", 0.371, 0.3576, 0.6761], ["Hf", 0.6606, 0.8412, 0.5343], ["O", 0.378, 0.8919, 0.8398], ["O", 0.5323, 0.748, 0.2847], ["O", 0.1509, 0.1197, 0.6892], ["B", 0.9316, 0.6384, 0.4446], ["Hf", 0.5898, 0.4901, 0.6971], ["O", 0.9, 0.6958, 0.8043], ["O", 0.66, 0.918, 0.4536], ["O", 0.5704, 0.2325, 0.3657], ["Hf", 0.225, 0.3575, 0.506], ["Hf", 0.4039, 0.1355, 0.4086], ["O", 0.1053, 0.4651, 0.5253], ["B", 0.4233, 0.2256, 0.5249], ["Hf", 0.7252, 0.6791, 0.8267], ["B", 0.2113, 0.5835, 0.4986], ["O", 0.6976, 0.4809, 0.3523], ["Hf", 0.8715, 0.0988, 0.4494], ["B", 0.0391, 0.8804, 0.4549], ["O", 0.6259, 0.4911, 0.8572], ["O", 0.2673, 0.6112, 0.6295], ["O", 0.6153, 0.6667, 0.6632], ["B", 0.6626, 0.8189, 0.2644], ["Hf", 0.9976, 0.9829, 0.5579], ["O", 0.0073, 0.2238, 0.7568], ["O", 0.9502, 0.5371, 0.5973], ["O", 0.9425, 0.8154, 0.3109], ["O", 0.7361, 0.7988, 0.885], ["H", 0.5981, 0.7654, 0.1953], ["H", 0.0265, 0.2419, 0.26], ["H", 0.7981, 0.6455, 0.2809], ["H", 0.9163, 0.208, 0.3025], ["H", 0.0085, 0.882, 0.8979], ["H", 0.4659, 0.9419, 0.8579], ["H", 0.6902, 0.7621, 0.9172], ["H", 0.3906, 0.1873, 0.9064]]}, "structure_after_r2scan": {"lattice_angstrom": [[11.0, 0.0, 0.0], [-5.5, 9.526, 0.0], [0.0, 0.0, 26.084]], "sites_fractional": [["Mo", 0.2524, 0.6637, 0.0484], ["S", 0.919, 0.3305, 0.9883], ["S", 0.9191, 0.3304, 0.1081], ["Mo", 0.4194, 0.9971, 0.0488], ["S", 0.086, 0.6641, 0.9884], ["S", 0.0856, 0.6634, 0.1082], ["Mo", 0.2524, 0.1635, 0.0486], ["S", 0.9186, 0.8298, 0.9889], ["S", 0.9187, 0.8302, 0.1084], ["Mo", 0.4179, 0.4959, 0.0482], ["S", 0.0858, 0.1633, 0.9884], ["S", 0.0853, 0.1637, 0.1082], ["Mo", 0.586, 0.8309, 0.0487], ["S", 0.2518, 0.497, 0.9884], ["S", 0.2521, 0.4966, 0.1082], ["Mo", 0.5858, 0.3305, 0.0483], ["S", 0.2534, 0.9972, 0.9892], ["S", 0.2523, 0.997, 0.1086], ["Mo", 0.7524, 0.663, 0.0485], ["S", 0.4186, 0.3293, 0.9883], ["S", 0.4191, 0.3303, 0.1082], ["Mo", 0.9187, 0.997, 0.0483], ["S", 0.5849, 0.6631, 0.9893], ["S", 0.5848, 0.6623, 0.1081], ["Mo", 0.7527, 0.1637, 0.0482], ["S", 0.4195, 0.8309, 0.9887], ["S", 0.419, 0.83, 0.1086], ["Mo", 0.919, 0.4971, 0.0482], ["S", 0.5857, 0.1634, 0.9885], ["S", 0.5866, 0.1643, 0.1083], ["Mo", 0.0859, 0.8304, 0.0486], ["S", 0.7524, 0.4971, 0.9883], ["S", 0.7524, 0.4966, 0.1083], ["Mo", 0.0855, 0.3303, 0.0482], ["S", 0.7522, 0.9969, 0.9884], ["S", 0.7529, 0.9979, 0.1083], ["O", 0.5506, 0.6816, 0.4828], ["O", 0.6361, 0.8306, 0.2146], ["Hf", 0.8092, 0.1405, 0.6437], ["O", 0.3063, 0.7591, 0.3729], ["O", 0.6131, 0.4593, 0.6199], ["B", 0.5782, 0.3799, 0.3841], ["O", 0.4831, 0.8374, 0.6929], ["Hf", 0.1908, 0.2738, 0.6338], ["B", 0.5912, 0.5343, 0.3193], ["O", 0.3323, 0.9831, 0.6891], ["O", 0.0103, 0.7764, 0.4303], ["Hf", 0.0774, 0.2492, 0.3718], ["O", 0.6803, 0.4064, 0.5307], ["O", 0.7458, 0.915, 0.2931], ["Hf", 0.0218, 0.5133, 0.6445], ["O", 0.2017, 0.4461, 0.3624], ["Hf", 0.3854, 0.6297, 0.348], ["O", 0.172, 0.0919, 0.6004], ["O", 0.0043, 0.8636, 0.7171], ["O", 0.2958, 0.4617, 0.5888], ["O", 0.0263, 0.3003, 0.6509], ["O", 0.6956, 0.6829, 0.5552], ["O", 0.7778, 0.1108, 0.8159], ["Hf", 0.2464, 0.972, 0.8314], ["O", 0.1935, 0.0827, 0.7849], ["O", 0.2053, 0.1521, 0.3798], ["Hf", 0.8703, 0.4205, 0.5268], ["Hf", 0.9823, 0.6772, 0.74], ["B", 0.3316, 0.5954, 0.6045], ["O", 0.593, 0.0762, 0.6251], ["O", 0.2468, 0.9437, 0.3625], ["O", 0.8206, 0.3217, 0.6077], ["O", 0.2593, 0.8951, 0.5921], ["O", 0.5229, 0.3776, 0.4325], ["O", 0.4448, 0.0999, 0.7779], ["B", 0.8688, 0.9277, 0.3067], ["O", 0.776, 0.6338, 0.4565], ["O", 0.8392, 0.9976, 0.6926], ["O", 0.7968, 0.5746, 0.6944], ["O", 0.1998, 0.8158, 0.7732], ["O", 0.927, 0.5396, 0.4633], ["O", 0.6077, 0.6423, 0.7571], ["B", 0.5736, 0.7748, 0.4422], ["O", 0.8096, 0.2297, 0.4995], ["O", 0.3668, 0.9527, 0.4341], ["Hf", 0.3152, 0.9238, 0.5164], ["O", 0.2702, 0.5561, 0.478], ["O", 0.0793, 0.7133, 0.6671], ["Hf", 0.6599, 0.8223, 0.7151], ["O", 0.8733, 0.171, 0.3873], ["O", 0.9739, 0.2857, 0.2976], ["O", 0.9815, 0.4829, 0.722], ["Hf", 0.873, 0.2837, 0.7657], ["O", 0.4571, 0.7175, 0.5937], ["Hf", 0.1352, 0.9224, 0.652], ["O", 0.8059, 0.9123, 0.7868], ["O", 0.381, 0.3454, 0.5188], ["O", 0.6619, 0.6078, 0.2766], ["Hf", 0.6063, 0.5236, 0.4974], ["O", 0.5374, 0.2653, 0.6807], ["Hf", 0.6071, 0.2751, 0.6097], ["Hf", 0.4225, 0.8848, 0.6234], ["O", 0.5901, 0.9007, 0.7798], ["Hf", 0.5736, 0.3079, 0.8231], ["O", 0.4942, 0.358, 0.7643], ["O", 0.0516, 0.9144, 0.507], ["O", 0.4382, 0.1821, 0.5634], ["O", 0.7592, 0.3499, 0.8057], ["O", 0.7763, 0.9794, 0.5942], ["Hf", 0.4091, 0.9101, 0.7544], ["Hf", 0.0051, 0.0462, 0.7487], ["O", 0.9885, 0.0556, 0.322], ["O", 0.1017, 0.9018, 0.8815], ["O", 0.9652, 0.9595, 0.4261], ["O", 0.4108, 0.1527, 0.8715], ["O", 0.8352, 0.9557, 0.5067], ["O", 0.0659, 0.2153, 0.5598], ["O", 0.4805, 0.9178, 0.5428], ["Hf", 0.3585, 0.1805, 0.7227], ["O", 0.2009, 0.7242, 0.5032], ["O", 0.3247, 0.1199, 0.4862], ["O", 0.7533, 0.1833, 0.71], ["O", 0.4564, 0.4985, 0.3274], ["Hf", 0.0566, 0.9365, 0.3624], ["B", 0.7263, 0.9808, 0.7995], ["O", 0.0726, 0.2443, 0.4539], ["Hf", 0.7927, 0.6486, 0.6167], ["B", 0.3061, 0.8709, 0.3894], ["O", 0.5448, 0.7278, 0.3947], ["O", 0.9492, 0.8514, 0.6126], ["O", 0.3629, 0.364, 0.6804], ["Hf", 0.6348, 0.8396, 0.5395], ["O", 0.3828, 0.8855, 0.8375], ["O", 0.4923, 0.7541, 0.2894], ["O", 0.158, 0.1168, 0.6905], ["B", 0.9018, 0.6418, 0.4493], ["Hf", 0.577, 0.4875, 0.6981], ["O", 0.8905, 0.6861, 0.8041], ["O", 0.6306, 0.9131, 0.4587], ["O", 0.532, 0.2462, 0.3653], ["Hf", 0.1952, 0.3659, 0.5109], ["Hf", 0.367, 0.139, 0.4082], ["O", 0.085, 0.4812, 0.5334], ["B", 0.3821, 0.2203, 0.5246], ["Hf", 0.7146, 0.6712, 0.8238], ["B", 0.1867, 0.5954, 0.5029], ["O", 0.6603, 0.4956, 0.3553], ["Hf", 0.8378, 0.1013, 0.4568], ["B", 0.0006, 0.8845, 0.4589], ["O", 0.6179, 0.485, 0.8558], ["O", 0.2362, 0.6178, 0.6309], ["O", 0.6513, 0.6892, 0.6619], ["B", 0.6198, 0.824, 0.267], ["Hf", 0.9775, 0.0004, 0.5619], ["O", 0.0216, 0.2268, 0.7624], ["O", 0.92, 0.5725, 0.5891], ["O", 0.9011, 0.8215, 0.3138], ["O", 0.7211, 0.7945, 0.8801], ["H", 0.5493, 0.7629, 0.1988], ["H", 0.9605, 0.2171, 0.2719], ["H", 0.7624, 0.6519, 0.2814], ["H", 0.882, 0.2472, 0.3137], ["H", 0.0122, 0.8673, 0.8976], ["H", 0.4696, 0.9293, 0.8566], ["H", 0.6749, 0.7545, 0.9121], ["H", 0.3909, 0.1769, 0.9048]]}, "definitions": "The barrier for holes is the channel's valence edge less the insulator's, and that for electrons is the insulator's conduction edge less the channel's. By our own rule, the glass's valence edge passes over one filled level for every 20 anions, which in oxides usually puts it 0.2 to 0.7 eV under the highest, and with nitrogen can put it further. Its conduction edge passes over up to as many empty levels that are spread over fewer than ten atoms.", "run_times": ["r²SCAN and HSE06 on the channel in our DFT code, 2 runs (3 to 12 atoms): 8 to 30 s each on 16 vCPUs (AMD EPYC, Intel Xeon).", "melt, quench and vibrations of the glass with PET-MAD, 6 runs (114 atoms): 2,538 to 2,713 s each on 4 vCPUs (AMD EPYC).", "r²SCAN relaxation of the glass in our DFT code, 6 runs (114 atoms): 170 to 969 s each on 16 vCPUs (AMD EPYC, Intel Xeon).", "levels of the glass in our DFT code, once with HSE06 and twice with dielectric-dependent PBE0, 6 runs (114 atoms): 505 to 909 s each on 16 vCPUs (AMD EPYC, Intel Xeon).", "melt and quench of the film with PET-MAD, 16 runs (126 atoms): 1,660 to 2,568 s each on 4 vCPUs (AMD EPYC).", "relaxation of the sheet on the film with PET-MAD and D3, 16 runs (162 atoms): 400 to 730 s each on 4 vCPUs (AMD EPYC).", "r²SCAN+rVV10 relaxation of the stack in our DFT code, 16 runs (162 atoms): 93 to 201 s each on 16 vCPUs (AMD EPYC, Intel Xeon)."]}